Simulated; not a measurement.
{"case": "Y in place of Ti at the interface of C54-TiSi₂(010) on Si(001)", "method": "The results below are calculated by density functional theory, and not measured. Each follows the name of its functional. The learned potential PET-MAD relaxed 227 starting structures. From its lowest, undistorted sites and displacements of the best, r²SCAN in our DFT code (PAW, 500 eV, Gaussian smearing of 0.1 eV) relaxed 19 to 0.02 eV/Å on a shifted 3×3 k-mesh, and gave the listed sites' values on 5×5. The slab has a dipole correction. Its two ends are held, at the distance that PET-MAD's relaxation or else the clean cell gave, unless r²SCAN's stress across it was over 0.3 GPa and so reset that. HSE06, also in our DFT code, ran on the whole cell at r²SCAN's structures. Its value is its difference from r²SCAN on 3×3, added to r²SCAN's. Taking that on 2×2 instead moves the energies and shifts that are given by up to 0.05 eV. For 2 of HSE06's sites our DFT code warned that a state with a gap or unpaired electrons might lie lower, which wasn't pursued. Band edges are the bulk crystal's in the same functional, placed in the cell by the potential at its atoms. For the lower density, only each region's lowest site, and any undistorted rival of a distorted one, were relaxed again by r²SCAN in a wider cell, with spin where they had it and values on 3×3. The meshes leave a change of under about 0.03 eV between the densities unresolved. A site has spin only where a moment is given. Nothing has spin–orbit coupling.", "check_against_measurements": "This method failed its check against measurements: r²SCAN missed 14 segregation and partition energies at silicides and germanides by 0.46 eV (root mean square), against 0.28 eV for guessing zero, though nearly all of those rest on one study each and about half weren't at equilibrium. Its shifts at the lowest site missed 22 measured changes in the effective barrier, mostly at unknown densities of dopant, by 0.26 eV, against 0.29 eV for guessing no change, and had the right sign for only 11 of the 15 that were 0.1 eV or more. No measurement tested the segregation energy from the semiconductor's interior, which site is lowest, the barriers themselves, or any value in HSE06 or at the lower density.", "numerical_checks": "In 24 cases at contacts, r²SCAN single points in VASP came within 0.08 eV of our DFT code's for one segregation energy each and any shift, and a finer k-mesh moved those by up to 0.04 eV. A longer search found no lower site for that energy but for a form of Se in Si that only a dense sheet can take. A slab thinner by a fifth moved four dopants' energies at one contact by up to 0.07 eV from the semiconductor's interior and 0.13 eV from the metal's.", "limits": "This is one ordered interface at 0 K, with one dopant atom in each cell. It has no steps, dislocations, vacancies, clusters or second phases, which can dominate a real sample, and nothing tests whether so much of the dopant would dissolve.", "interface": "Calculated figures here are r²SCAN's, unless another method is named. C54-TiSi₂ (space group Fddd, with a = 8.23, b = 4.78 and c = 8.52 Å before straining) is laid with its (010) face on Si(001), and its [1 0 0] direction along the semiconductor's [3 1 0]. The semiconductor has r²SCAN's own lattice, and the contact is strained to fit it, by +4.6% along that direction and +1.0% across it. That leaves it under a mean tension of 5.6 GPa, which a relaxed film lacks. That stress lowers a dopant's energy inside the contact by about 0.17 eV for each 5 Å³ that it adds, and does the opposite for one that shrinks the crystal. This orientation was picked because it fits a small cell, and needn't be the one in which a real film grows. The Si ends in a plane of 5 Si, with 1 bond between those atoms. The next plane has 1 Ti, and the one over it 4 Si and 2 Ti. The bonds from the semiconductor to the contact, up to 1.2 times the sum of the covalent radii, are 18 Si–Ti of 2.52 to 3.15 Å and 6 Si–Si of 2.41 to 2.45 Å. The slab has 29 Å of the semiconductor under 17 Å of the contact. The contact's far face is held on the strained crystal's sites, and is bare. The clean slab is calculated without spin, though r²SCAN would give that face moments of up to 0.5 μB an atom. Hydrogen closes every bond of the semiconductor's far face. The learned potential PET-MAD searched over where each crystal ends and how the two lie, with single atoms of Ti and Si added or removed, and r²SCAN relaxed 10 of its lowest structures. The lowest of those was taken. Short anneals with that potential then found no lower arrangement of the same atoms. The search may have missed a lower structure, and kept only abrupt ones, so any mixing or further reaction of the two crystals is left out. The structure wasn't compared with a measured one.", "definitions": "The segregation energy is that of the cell with Y on the lowest site found at the interface, less that with it on the lowest found in one side's interior, both in place of Ti. It is negative where the dopant prefers the interface, which reaches from about 3.4 Å under the boundary to 4.2 Å over it. The boundary is the height at which Si, below, meets C54-TiSi₂. The energies in sites count from that lowest site at the interface. Every cell is neutral and has one dopant, so in an interior too the dopants form a sheet. Its carriers can pass to the other side, 1 to 2 nm away, so that reference isn't a bulk crystal's at a set Fermi level. The shift is the doped cell's barrier for electrons less the clean cell's, from the electrostatic potential at the deep atoms of each side, so that it includes any band bending in the first 1 to 2 nm. The barrier for holes changes by as much the other way. A barrier lies between the Fermi level and a band edge of bulk Si, and is negative where the Fermi level is in that band. Y was also tried in place of Si or as an interstitial, with DFT only where the potential put that near the lowest. Sites that replace different atoms are compared at the chemical potentials that the crystals Si and TiSi₂ set.", "warnings": ["In r²SCAN the fit leaves C54-TiSi₂ under a mean tension of 5.6 GPa, which can move a misfitting dopant's energy there by tenths of an eV from a relaxed film's.", "Some of these results are doubtful; see the notes after them."], "dopant_density_in_1e14_per_cm2": 1.35, "segregation_energy_eV": {"from the interior of C54-TiSi₂": {"r2SCAN": -1.79, "HSE06": -1.96}}, "electron_barrier_shift_eV": {"r2SCAN": -0.04, "HSE06": -0.03}, "lowest_site_at_the_interface": {"relaxed_in": "r2SCAN", "place": "the second atomic layer of C54-TiSi₂", "sort": "in place of Ti", "height_over_the_boundary_A": 0.8, "neighbours": "11 Si at 2.79 to 3.51 Å and 3 Ti at 3.27 to 3.67 Å", "replaces_atom": 121, "moved_off_that_site_A": 0.5}, "barriers_eV": {"r2SCAN": {"clean": {"for electrons": 0.27, "for holes": 0.51}, "doped": {"for electrons": 0.23, "for holes": 0.55}}, "HSE06": {"clean": {"for electrons": 0.38, "for holes": 0.77}, "doped": {"for electrons": 0.35, "for holes": 0.8}}}, "at_a_lower_density_in_r2SCAN": {"dopant_density_in_1e14_per_cm2": 0.67, "segregation_energy_eV": {"from the interior of C54-TiSi₂": -1.65}, "electron_barrier_shift_eV": -0.03, "neighbours_at_the_interface": "12 Si at 2.78 to 3.63 Å and 3 Ti at 3.26 to 3.73 Å"}, "over_all_sorts_of_site_in_r2SCAN": {"lowest_sort": {"at the interface": "in place of Ti", "inside Si": "in place of Si", "inside C54-TiSi₂": "in place of Ti"}, "segregation_energy_eV": {"from the interior of Si": -3.93, "from the interior of C54-TiSi₂": -1.79}, "electron_barrier_shift_eV": -0.04}, "sites": [{"relaxed_in": "r2SCAN", "place": "the interior of Si", "sort": "in place of Si", "height_over_the_boundary_A": -15.3, "neighbours": "6 Si at 2.71 to 3.27 Å", "replaces_atom": 53, "moved_off_that_site_A": 0.8, "largest_move_of_another_atom_A": 1.0, "counts_as_the_interface": false, "energy_eV": {"r2SCAN": 3.93}, "raises_the_upper_ends_levels_against_the_lowers_by_eV": {"r2SCAN": -0.29}}, {"relaxed_in": "r2SCAN", "place": "the first atomic layer of C54-TiSi₂", "sort": "in place of Ti", "height_over_the_boundary_A": -0.1, "neighbours": "11 Si at 2.65 to 3.18 Å and 2 Ti at 3.35 to 3.40 Å", "replaces_atom": 151, "counts_as_the_interface": true, "energy_eV": {"r2SCAN": 0.82}, "electron_barrier_shift_eV": {"r2SCAN": -0.02}}, {"relaxed_in": "r2SCAN", "place": "the second atomic layer of C54-TiSi₂", "sort": "in place of Ti", "height_over_the_boundary_A": 0.8, "neighbours": "11 Si at 2.79 to 3.51 Å and 3 Ti at 3.27 to 3.67 Å", "replaces_atom": 121, "moved_off_that_site_A": 0.5, "counts_as_the_interface": true, "energy_eV": {"r2SCAN": 0.0, "HSE06": 0.0}, "electron_barrier_shift_eV": {"r2SCAN": -0.04, "HSE06": -0.03}}, {"relaxed_in": "r2SCAN", "place": "the third atomic layer of C54-TiSi₂", "sort": "in place of Ti", "height_over_the_boundary_A": 2.1, "neighbours": "10 Si at 2.70 to 3.06 Å and 4 Ti at 3.09 to 3.37 Å", "replaces_atom": 137, "counts_as_the_interface": true, "energy_eV": {"r2SCAN": 0.92}, "electron_barrier_shift_eV": {"r2SCAN": 0.0}}, {"relaxed_in": "r2SCAN", "place": "the third atomic layer of C54-TiSi₂", "sort": "in place of Ti", "height_over_the_boundary_A": 2.1, "neighbours": "10 Si at 2.67 to 3.06 Å and 4 Ti at 3.35 to 3.38 Å", "replaces_atom": 122, "counts_as_the_interface": true, "energy_eV": {"r2SCAN": 0.74}, "electron_barrier_shift_eV": {"r2SCAN": -0.01}}, {"relaxed_in": "r2SCAN", "place": "the interior of C54-TiSi₂", "sort": "in place of Ti", "height_over_the_boundary_A": 7.2, "neighbours": "10 Si at 2.69 to 3.00 Å and 4 Ti at 3.27 to 3.29 Å", "replaces_atom": 152, "counts_as_the_interface": false, "energy_eV": {"r2SCAN": 1.79, "HSE06": 1.96}}, {"relaxed_in": "r2SCAN", "place": "the interior of C54-TiSi₂", "sort": "in place of Ti", "height_over_the_boundary_A": 7.2, "neighbours": "10 Si at 2.69 to 3.00 Å and 4 Ti at 3.27 to 3.28 Å", "replaces_atom": 179, "counts_as_the_interface": false, "energy_eV": {"r2SCAN": 1.82}}], "change_in_an_electrons_potential_energy": {"about": "In r²SCAN, with the dopant on that lowest site: the median over the other atoms in slices of 4 Å, against the deep atoms of Si.", "height_over_the_boundary_A": [-29, -26, -22, -18, -14, -10, -6, -2, 2, 6, 10, 14, 17], "eV": [0.0, 0.0, 0.0, 0.0, 0.0, 0.0, 0.0, 0.04, 0.08, 0.05, 0.04, 0.04, 0.04]}, "structures": {"about": "Cartesian positions in Å, both relaxed in r²SCAN. The doped one has the lowest site at the interface, and began from PET-MAD's relaxed structure. Atoms count from 1.", "cell": [[3.8496, 7.6993, 0.0], [-7.6993, 3.8496, 0.0], [0.0, 0.0, 59.586]], "boundary_z": 36.43, "held_atoms": [1, 2, 9, 10, 17, 18, 25, 26, 33, 34, 41, 42, 43, 44, 45, 46, 47, 48, 49, 50, 173, 174, 175, 176, 177, 178, 200, 201, 202, 203, 204, 205], "clean": ["Si -3.531 3.839 7.873", "Si -3.879 5.763 9.159", "Si -1.948 1.913 10.519", "Si -1.911 3.838 11.879", "Si -3.836 11.537 13.239", "Si 0.011 1.913 14.600", "Si -1.914 9.612 15.961", "Si -5.763 3.837 17.322", "Si -3.531 7.689 7.875", "Si -3.879 9.614 9.160", "Si -1.949 5.763 10.519", "Si -1.911 7.688 11.878", "Si 0.014 3.838 13.239", "Si 0.011 5.762 14.600", "Si -5.763 5.762 15.961", "Si -5.763 7.687 17.322", "Si -7.380 3.839 7.875", "Si -0.028 1.913 9.161", "Si -1.948 9.613 10.519", "Si -5.760 3.838 11.879", "Si 0.014 7.687 13.239", "Si 0.011 9.612 14.600", "Si 1.936 5.762 15.961", "Si 1.936 7.686 17.322", "Si 0.321 3.838 7.875", "Si -0.029 5.763 9.159", "Si -5.798 5.763 10.520", "Si -5.761 7.688 11.879", "Si -3.836 3.838 13.240", "Si -3.839 5.763 14.600", "Si -1.914 1.912 15.961", "Si -1.913 3.837 17.321", "Si 0.317 7.688 7.872", "Si -0.027 9.613 9.159", "Si 1.900 5.764 10.519", "Si 1.938 7.688 11.879", "Si -3.836 7.688 13.239", "Si -3.838 9.612 14.600", "Si -1.914 5.762 15.961", "Si -1.913 7.687 17.322", "H -2.058 3.840 7.670", "H -4.098 3.837 6.500", "H -4.095 7.688 6.501", "H -2.058 7.689 7.674", "H -5.907 3.838 7.671", "H 3.602 7.690 6.502", "H -0.246 3.837 6.502", "H 1.794 3.838 7.672", "H 1.790 7.686 7.668", "H -0.251 7.690 6.500", "Si 0.012 7.686 18.684", "Si 0.012 9.612 20.044", "Si 1.936 5.760 21.405", "Si 1.936 7.684 22.766", "Si -3.835 7.686 24.127", "Si -3.837 9.610 25.489", "Si -1.905 5.751 26.850", "Si -1.908 7.671 28.208", "Si 0.021 3.839 29.586", "Si -3.837 3.837 18.683", "Si -3.837 5.761 20.044", "Si -1.913 1.911 21.406", "Si -1.912 3.836 22.767", "Si -3.840 11.534 24.127", "Si 0.008 1.909 25.487", "Si -1.916 9.605 26.854", "Si -5.755 3.841 28.201", "Si 0.012 7.683 29.579", "Si -3.838 7.686 18.683", "Si -3.838 9.611 20.044", "Si -1.913 5.761 21.406", "Si -1.911 7.687 22.766", "Si 0.015 3.834 24.127", "Si 0.018 5.758 25.489", "Si -5.761 5.760 26.838", "Si -5.768 7.680 28.202", "Si -3.844 3.828 29.583", "Si -3.838 11.536 18.683", "Si 0.012 1.912 20.044", "Si -1.912 9.611 21.405", "Si -5.764 3.837 22.766", "Si 0.012 7.685 24.130", "Si 0.008 9.612 25.489", "Si 1.941 5.765 26.854", "Si 1.934 7.698 28.210", "Si -3.843 7.651 29.551", "Si 0.011 3.836 18.683", "Si 0.012 5.761 20.044", "Si -5.762 5.761 21.404", "Si -5.760 7.684 22.766", "Si -3.839 3.836 24.126", "Si -3.831 5.761 25.487", "Si -1.919 1.918 26.850", "Si -1.911 3.834 28.227", "Si -7.679 3.871 29.552", "Si 0.011 5.763 30.950", "Si -5.757 5.755 32.384", "Si -5.655 7.774 33.661", "Si -3.944 3.662 35.020", "Si -4.582 5.644 36.228", "Si 0.014 9.603 30.949", "Si 1.999 5.780 32.226", "Si 2.007 7.657 33.621", "Si -3.801 7.712 35.158", "Si -3.839 9.612 36.748", "Si -3.857 5.744 30.957", "Si -1.898 1.907 32.310", "Si -1.922 3.835 33.662", "Si 3.833 7.658 35.160", "Si 0.685 2.072 36.230", "Si -3.834 9.611 30.833", "Si -1.931 5.760 32.307", "Si -1.978 7.708 33.617", "Si 0.112 4.029 34.951", "Si -0.353 5.997 36.362", "Si 0.034 1.926 30.965", "Si -1.970 9.592 32.232", "Si -5.851 3.742 33.677", "Si 0.014 7.683 34.804", "Si 0.394 9.356 36.374", "Ti -2.752 6.849 37.665", "Ti -5.762 5.777 38.760", "Si 1.625 6.012 37.725", "Si -0.051 3.373 38.125", "Si -2.544 2.439 38.929", "Si -1.269 5.300 38.936", "Ti -4.808 2.893 40.024", "Ti -3.836 9.631 41.186", "Si -0.351 2.052 40.127", "Si 2.253 7.442 40.070", "Si -0.561 6.504 41.273", "Si 0.587 8.920 41.274", "Ti -2.869 6.760 42.425", "Si 1.619 6.043 42.448", "Si 0.325 3.584 42.434", "Ti -1.080 0.867 37.678", "Ti 0.019 7.718 38.804", "Si -3.754 4.366 38.090", "Si -1.603 9.394 37.723", "Si -4.512 8.205 38.916", "Si -3.165 11.054 38.918", "Ti 0.992 4.835 40.039", "Ti -1.911 3.861 41.201", "Si -2.228 7.977 40.060", "Si -3.476 5.657 40.122", "Si -6.337 4.548 41.267", "Si -5.185 7.016 41.266", "Ti -0.953 0.960 42.428", "Si -4.145 4.136 42.434", "Si -1.593 9.377 42.445", "Ti -1.884 3.823 36.472", "Ti -5.761 5.784 43.600", "Si -2.524 2.618 43.611", "Si -1.297 5.104 43.611", "Ti -4.798 2.901 44.789", "Ti -3.836 9.634 45.983", "Si -0.323 2.212 44.799", "Si 2.271 7.431 44.808", "Si -0.603 6.457 45.992", "Si 0.631 8.962 45.993", "Ti -2.872 6.744 47.177", "Ti -5.760 5.784 48.353", "Si 1.600 6.068 47.183", "Si 0.354 3.576 47.178", "Si -2.526 2.635 48.361", "Si -1.295 5.084 48.361", "Ti -4.799 2.898 49.555", "Ti -3.835 9.633 50.735", "Si -0.326 2.189 49.562", "Si 2.277 7.450 49.563", "Si -0.602 6.476 50.767", "Si 0.631 8.942 50.768", "Ti -2.873 6.745 51.897", "Ti -5.760 5.783 53.086", "Si 1.596 6.060 51.897", "Si 0.357 3.582 51.898", "Si -2.529 2.619 53.086", "Si -1.290 5.097 53.085", "Ti 0.013 7.712 43.602", "Si -4.449 8.388 43.618", "Si -3.224 10.879 43.618", "Ti 0.976 4.818 44.790", "Ti -1.911 3.860 45.987", "Si -2.244 7.988 44.808", "Si -3.498 5.507 44.798", "Si -6.380 4.536 45.990", "Si -5.141 7.033 45.989", "Ti -0.950 0.975 47.177", "Ti 0.014 7.709 48.352", "Si -4.176 4.143 47.178", "Si -1.573 9.350 47.183", "Si -4.449 8.405 48.363", "Si -3.222 10.862 48.363", "Ti 0.977 4.819 49.555", "Ti -1.911 3.859 50.736", "Si -2.249 7.967 49.563", "Si -3.495 5.529 49.562", "Si -6.375 4.555 50.769", "Si -5.145 7.012 50.770", "Ti -0.948 0.971 51.897", "Ti 0.014 7.708 53.086", "Si -4.179 4.135 51.897", "Si -1.568 9.356 51.898", "Si -4.454 8.393 53.086", "Si -3.215 10.872 53.085"], "doped": ["Si -3.531 3.839 7.757", "Si -3.879 5.763 9.043", "Si -1.951 1.898 10.405", "Si -1.925 3.818 11.766", "Si -3.852 11.505 13.129", "Si -0.014 1.877 14.491", "Si -1.941 9.563 15.854", "Si -5.799 3.785 17.216", "Si -3.531 7.689 7.759", "Si -3.879 9.614 9.044", "Si -1.952 5.747 10.404", "Si -1.925 7.668 11.766", "Si -0.003 3.806 13.129", "Si -0.014 5.727 14.491", "Si -5.791 5.714 15.854", "Si -5.799 7.634 17.216", "Si -7.380 3.839 7.758", "Si -0.028 1.913 9.045", "Si -1.951 9.597 10.404", "Si -5.774 3.818 11.767", "Si -0.003 7.656 13.129", "Si -0.014 9.576 14.491", "Si 1.908 5.713 15.854", "Si 1.901 7.634 17.216", "Si 0.321 3.838 7.759", "Si -0.029 5.763 9.043", "Si -5.801 5.747 10.406", "Si -5.775 7.668 11.766", "Si -3.852 3.806 13.129", "Si -3.863 5.727 14.491", "Si -1.941 1.864 15.854", "Si -1.949 3.785 17.216", "Si 0.317 7.688 7.756", "Si -0.027 9.613 9.043", "Si 1.897 5.748 10.405", "Si 1.925 7.668 11.767", "Si -3.852 7.656 13.128", "Si -3.863 9.576 14.491", "Si -1.941 5.714 15.854", "Si -1.949 7.634 17.217", "H -2.058 3.840 7.554", "H -4.098 3.837 6.384", "H -4.095 7.688 6.385", "H -2.058 7.689 7.558", "H -5.907 3.838 7.555", "H 3.602 7.690 6.386", "H -0.246 3.837 6.386", "H 1.794 3.838 7.555", "H 1.790 7.686 7.551", "H -0.251 7.690 6.384", "Si -0.027 7.621 18.579", "Si -0.035 9.543 19.941", "Si 1.886 5.679 21.306", "Si 1.876 7.601 22.667", "Si -3.896 7.588 24.030", "Si -3.911 9.510 25.390", "Si -1.979 5.633 26.759", "Si -1.998 7.562 28.105", "Si -0.066 3.699 29.505", "Si -3.876 3.772 18.578", "Si -3.885 5.692 19.941", "Si -1.963 1.830 21.305", "Si -1.971 3.751 22.669", "Si -3.900 11.437 24.027", "Si -0.057 1.805 25.392", "Si -1.993 9.499 26.753", "Si -5.833 3.727 28.109", "Si -0.091 7.556 29.481", "Si -3.877 7.621 18.579", "Si -3.885 9.542 19.942", "Si -1.963 5.680 21.305", "Si -1.970 7.601 22.666", "Si -0.047 3.736 24.031", "Si -0.055 5.656 25.394", "Si -5.830 5.652 26.749", "Si -5.849 7.568 28.120", "Si -3.917 3.678 29.483", "Si -3.877 11.471 18.579", "Si -0.036 1.843 19.942", "Si -1.962 9.530 21.303", "Si -5.821 3.751 22.666", "Si -0.051 7.587 24.032", "Si -0.062 9.510 25.393", "Si 1.865 5.649 26.760", "Si 1.849 7.571 28.124", "Si -3.921 7.536 29.466", "Si -0.027 3.772 18.579", "Si -0.035 5.692 19.942", "Si -5.812 5.679 21.303", "Si -5.819 7.598 22.668", "Si -3.900 3.739 24.029", "Si -3.900 5.659 25.392", "Si -1.988 1.792 26.753", "Si -1.985 3.700 28.129", "Si -7.760 3.743 29.464", "Si -0.124 5.635 30.848", "Si -5.812 5.537 32.255", "Si -5.774 7.608 33.373", "Si -4.025 3.572 35.251", "Si -4.959 5.663 36.098", "Si -0.084 9.457 30.869", "Si 1.877 5.681 32.072", "Si 1.890 7.502 33.539", "Si -4.090 7.690 34.969", "Si -3.877 9.695 36.795", "Si -3.932 5.597 30.834", "Si -2.012 1.769 32.248", "Si -2.109 3.689 33.630", "Si 3.740 7.517 35.045", "Si 0.410 1.978 36.107", "Si -3.897 9.494 30.764", "Si -2.057 5.606 32.244", "Si -2.112 7.540 33.581", "Si 0.001 3.812 34.609", "Si -0.119 5.613 36.139", "Si -0.065 1.781 30.897", "Si -2.041 9.454 32.205", "Si -5.850 3.588 33.686", "Si -0.093 7.504 34.767", "Si 0.418 9.117 36.370", "Y -2.577 6.935 37.187", "Ti -5.691 5.813 38.765", "Si 1.563 6.018 37.766", "Si 0.413 3.710 37.933", "Si -2.427 2.586 38.921", "Si -1.247 5.152 38.931", "Ti -4.762 2.998 39.973", "Ti -3.806 9.673 41.172", "Si -0.268 2.217 40.053", "Si 2.266 7.512 40.116", "Si -0.552 6.546 41.247", "Si 0.628 9.010 41.265", "Ti -2.839 6.806 42.397", "Si 1.638 6.103 42.443", "Si 0.367 3.637 42.433", "Ti -1.154 0.830 37.649", "Ti 0.089 7.855 38.842", "Si -3.789 4.339 37.802", "Si -1.537 9.595 37.753", "Si -4.463 8.222 38.957", "Si -3.178 11.155 38.935", "Ti 1.033 4.901 40.081", "Ti -1.878 3.911 41.214", "Si -2.147 8.107 40.049", "Si -3.471 5.569 40.088", "Si -6.323 4.613 41.253", "Si -5.141 7.037 41.250", "Ti -0.917 1.030 42.416", "Si -4.129 4.180 42.430", "Si -1.567 9.420 42.437", "Ti -1.701 3.597 36.504", "Ti -5.738 5.824 43.596", "Si -2.497 2.664 43.613", "Si -1.275 5.152 43.611", "Ti -4.777 2.941 44.782", "Ti -3.823 9.670 45.975", "Si -0.299 2.256 44.798", "Si 2.292 7.475 44.798", "Si -0.589 6.498 45.981", "Si 0.650 8.997 45.989", "Ti -2.857 6.775 47.171", "Ti -5.752 5.811 48.350", "Si 1.612 6.097 47.177", "Si 0.369 3.608 47.170", "Si -2.514 2.661 48.357", "Si -1.287 5.109 48.357", "Ti -4.789 2.914 49.552", "Ti -3.832 9.649 50.732", "Si -0.318 2.210 49.562", "Si 2.283 7.467 49.557", "Si -0.597 6.492 50.764", "Si 0.636 8.955 50.769", "Ti -2.873 6.745 51.897", "Ti -5.760 5.783 53.086", "Si 1.596 6.060 51.897", "Si 0.357 3.582 51.898", "Si -2.529 2.619 53.086", "Si -1.290 5.097 53.085", "Ti 0.036 7.768 43.600", "Si -4.422 8.432 43.608", "Si -3.203 10.929 43.607", "Ti 1.001 4.860 44.789", "Ti -1.896 3.899 45.981", "Si -2.225 8.034 44.792", "Si -3.476 5.549 44.786", "Si -6.366 4.568 45.982", "Si -5.122 7.065 45.982", "Ti -0.932 1.003 47.174", "Ti 0.020 7.735 48.349", "Si -4.163 4.173 47.173", "Si -1.560 9.380 47.171", "Si -4.438 8.432 48.358", "Si -3.210 10.886 48.357", "Ti 0.985 4.836 49.553", "Ti -1.908 3.876 50.731", "Si -2.241 7.986 49.561", "Si -3.490 5.544 49.557", "Si -6.373 4.565 50.765", "Si -5.140 7.024 50.770", "Ti -0.948 0.971 51.897", "Ti 0.014 7.708 53.086", "Si -4.179 4.135 51.897", "Si -1.568 9.356 51.898", "Si -4.454 8.393 53.086", "Si -3.215 10.872 53.085"]}, "notes_on_the_results": {"warnings": ["With spin, a site in the interior of Si kept a moment, but the metal turned magnetic too. It is given without spin, and so lies somewhat too high."]}, "run_times": ["r²SCAN relaxation in our DFT code, 26 runs (205 to 206 atoms): 273 to 665 s each on 16 vCPUs (AMD EPYC).", "search of the dopant's sites with the learned potential PET-MAD (205 atoms): 787 s on 16 vCPUs (AMD EPYC).", "r²SCAN single point in our DFT code, 16 runs (2 to 205 atoms): 3 to 592 s each on 16 vCPUs (AMD EPYC).", "run in our DFT code that needed a larger machine (205 atoms): 596 s on 16 vCPUs (AMD EPYC).", "r²SCAN single point in our DFT code (205 atoms): 1,994 s on 32 vCPUs (AMD EPYC).", "r²SCAN relaxation in our DFT code, 5 runs (205 to 410 atoms): 339 to 647 s each on 32 vCPUs (AMD EPYC).", "HSE06 single point in our DFT code, 6 runs (205 atoms): 200 to 455 s each on 32 vCPUs (AMD EPYC).", "r²SCAN single point in our DFT code, 4 runs (410 atoms): 261 to 621 s each on 32 vCPUs (AMD EPYC).", "r²SCAN band edges of a bulk crystal in our DFT code, 2 runs (2 atoms): 5 s each on 16 vCPUs (AMD EPYC).", "HSE06 band edges of a bulk crystal in our DFT code (2 atoms): 7 s on 16 vCPUs (AMD EPYC)."]}